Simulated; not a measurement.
{"formula": "NaCa2IO6", "space_group": "P2_1/c", "property": "point defect", "of": {"defect": "Cl on O's site", "site": ["O", "4e", 0.2636, 0.7333, 0.4276]}, "method": {"name": "r²SCAN supercell at one k-point, searched from several starting structures in PBEsol, relaxed in VASP, given its energies by single points in our DFT code, corrected for its size, and set against HSE06's band edges", "program": "VASP 6.6.1 for the supercells' structures, with our DFT code for their energies, our DFT code for the band edges and the permittivity, and pydefect 0.10.1 for the correction", "known_error": "Twenty donors' levels were 0.15 eV from measured ones on average, but the seven deeper than 0.1 eV were 0.4 off and the worst 1.4; formation energies were 0.5 eV off for Schottky and Frenkel pairs, nearly all in halides, and a like calculation of neutral oxygen vacancies was 0.8 eV off. All those tests but the oxygen vacancies' had VASP's energies for the supercells, and not our DFT code's. The cells weren't relaxed again in our DFT code, which would usually change the energies only slightly. A capture's relaxation and emission peak are more sensitive to that."}, "notes": ["Charges from +1 to −1 were calculated, in a supercell of 80 atoms whose images lie 11.0 Å apart. There, at one mean-value k-point, away from Γ, VASP relaxed twelve defect structures with PBEsol, and then, with r²SCAN, the best at each charge that the defect held. A relaxation stops, often at its first step in the second functional, once it is predicted to gain under 4 meV more in the first or 8 meV in the second, and that gain is counted. One that runs out of steps may have up to 50 meV left. The size correction (after Kumagai and Oba) uses a static permittivity of 8.8 to 12.4 by axis. Of three sites it is on the one that is lowest at a charge of +1, by 0.18 and 0.30 eV in PBEsol. Its other charges were started only there, and on another site its levels may differ.", "The remaining notes are on the crystal's structure and ground state.", "The gap in r²SCAN is typically 20 to 30% too narrow, by our tests."], "caution": "Some of these results are doubtful; see the notes after them.", "structure": {"cell": {"a": 5.517, "b": 5.797, "c": 9.566, "beta": 124.07}, "sites": [["Na", "2a", 0, 0, 0], ["Ca", "4e", 0.2246, 0.0593, 0.7436], ["I", "2d", 0.5, 0, 0.5], ["O", "4e", 0.1769, 0.1749, 0.4543], ["O", "4e", 0.2636, 0.7333, 0.4276], ["O", "4e", 0.3933, 0.0565, 0.2789]], "relaxed_in": "r²SCAN", "starting_structure": "a calculated one from the Materials Project"}, "values": {"host_band_gap_eV": 4.89, "stable_charges": [1, 0, -1], "transition_levels": [{"charges": "+1/0", "above_valence_band_eV": 3.14, "below_conduction_band_eV": 1.75}, {"charges": "0/-1", "above_valence_band_eV": 3.56, "below_conduction_band_eV": 1.33}], "formation_energy_with_fermi_level_at_valence_band_top_eV": {"+1": 0.55, "0": 3.68, "-1": 7.25}, "formation_energy_with_fermi_level_in_mid_gap_eV": 2.99, "growth_for_these_energies": {"chemical_potentials_from_elements_at_0_K_eV": {"Cl": -2.01, "O": -0.93}, "in_equilibrium_with": ["I₂ gas at 1000 K and 1 bar", "solid Na₅IO₆ from the Materials Project", "solid CaO from the Materials Project", "solid NaCl from the Materials Project"]}, "unpaired_electrons": {"+1": 0, "0": 1, "-1": 0}, "capture_of_a_carrier": {"charge_before": 0, "captures": "hole", "zero_phonon_line_eV": 3.14, "relaxation_energy_eV": 1.42, "mean_phonon_energy_meV": 58, "huang_rhys_factor": 24.3, "classical_barrier_to_nonradiative_capture_eV": 0.52, "emission_peak_if_radiative_eV": 1.72, "emission_width_at_300_K_eV": 0.75}}, "ground_state": {"method": "r²SCAN", "program": "our DFT code", "energy_above_hull_meV_per_atom": 0, "magnetic_order": "none"}, "notes_on_the_results": {"notes": ["Aligned by the mean electrostatic potential, HSE06's valence-band top lies 0.84 eV below r²SCAN's, and its conduction-band bottom 0.38 eV above r²SCAN's, whose gap is 3.66 eV with the supercell's settings. These values leave out spin–orbit coupling, which hardly changes the ground state's gap. Unless it is said below, a deep level stays put while those edges move, so its depth changes by that edge's shift.", "The formation energies and levels are from single points in our DFT code with r²SCAN, at the same k-point, on the structures that VASP relaxed: the perfect cell's and the defect's at charges of +1, 0 and −1. The elements' energies are our DFT code's too, as the chemical potentials are. The structures, the spins, the orbitals that decide which states count and the relaxation that follows a capture are VASP's. So are r²SCAN's own gap and band edges above, and the energy by which the perfect crystal traps a carrier, which therefore compares only roughly with the energies here.", "At a charge of +1, it has 1 Na at 2.45 Å, 1 I at 2.48 Å, 3 Ca at 2.60 to 2.89 Å and 3 O at 2.85 to 2.94 Å, where O had 1 I at 1.89 Å, 1 Na at 2.36 Å, 3 Ca at 2.37 to 2.99 Å and 3 O at 2.64 to 2.68 Å, and lies 0.3 Å off the site. At a charge of 0, with one unpaired electron and 87% of the atoms' spin on one I and four O, it has 1 Na at 2.39 Å, 3 Ca at 2.56 to 2.82 Å and 1 I at 2.67 Å, where O had 1 I at 1.89 Å, 1 Na at 2.36 Å and 3 Ca at 2.37 to 2.99 Å, and lies 0.6 Å off the site. At a charge of −1, it has 1 Na at 2.34 Å, 3 Ca at 2.54 to 2.81 Å and 1 I at 2.76 Å, where O had 1 I at 1.89 Å, 1 Na at 2.36 Å and 3 Ca at 2.37 to 2.99 Å, and lies 0.7 Å off the site.", "By these energies the crystal can't form from I₂ and O₂ at 1000 K and 1 bar (−1.06 eV for I and −1.10 eV for O), so the growth that needs the least of those gases is taken, whether or not it is the best.", "At a charge of 0 the defect can capture a hole from the valence-band top, which frees 3.14 eV. The atoms then move, by 4.5 amu^½ Å in mass-weighted distance, and give 1.42 eV to phonons, so the emission peaks at 1.72 eV. Of that relaxation, 0.41 eV is the correction for the cell's size, mostly for the ions' polarisation beyond it. The motion and its forces are only those within the cell. By the forces that set off that motion, the phonons' mean energy is 58 meV, and so the Huang–Rhys factor is 24. That makes the band 0.68 eV wide at half its height in the cold, and 0.75 eV at 300 K. The two states' parabolas cross 0.52 eV up, which is the classical barrier to capture without light. Any error in HSE06's gap passes into these energies. Stiff modes rule the phonons' mean energy, so the Huang–Rhys factor is a lower bound. The hole is taken from its band's edge, though by this method it first traps itself in this crystal, by 0.91 eV, which would lower the zero-phonon line by as much. In our tests in GaN, this method's emission peaks were 0.15 to 0.9 eV too low.", "The supercell's shape and volume were held, and the strain around this Cl reaches its images, so the formation energies may be too high or too low.", "Only the nearest neighbours are listed, so longer bonds may be left out. HSE06 often makes so wide a gap too narrow, by a few tenths of an eV or, in the widest, by over 2 eV, so levels may lie further from one edge or both than is given, and one just inside the true gap may be missed. The edges' error also passes into the formation energies of charged states, and of those with a shallow or localised carrier."]}, "run_times": {"this_property": ["Our DFT code, r²SCAN single point (20 atoms, 36 k-points): 14 s on 4 vCPUs (Intel Xeon).", "Our DFT code, HSE06 single point with band energies (20 atoms, 24 k-points, bands at 3 k-points): 67 s on 16 vCPUs (Intel Xeon).", "Our DFT code, r²SCAN single point with band energies (20 atoms, 72 k-points, bands at 4 k-points): 19 s on 4 vCPUs (Intel Xeon).", "Our DFT code, r²SCAN DFPT Γ-point phonons, permittivity and Born charges with their ground state (20 atoms, 36 k-points, further k-points of its own for the field's response): 41 s on 16 vCPUs (AMD EPYC).", "pydefect, finite-size charge corrections, 13 runs: 2 to 3 s each on 4 vCPUs (AMD EPYC), summing to 32 s.", "Our DFT code, r²SCAN single point, 4 runs (80 atoms, 1 k-point): from 20 s (charged cell) to 55 s on 4 vCPUs (Intel Xeon), summing to 2.3 min.", "Its runs, timed or not, include those on the perfect crystal, and any on an element, but not those behind its hull of competing phases."]}}